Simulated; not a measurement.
{"material": "amorphous SiO₂/largely crystalline HfO₂ with an oxide layer of 75% U and 25% Al", "family": "dipole layers between amorphous silica and largely crystalline hafnia", "design": {"dopant": "U", "codopant": "Al", "share": 25}, "added_cations_1e14_per_cm2": {"Al": 1.81, "U": 5.44}, "method": "Learned potentials made this structure. NEP89 quenched the two films, and PET-MAD relaxed them, and then, with every mass set to 25 u, melted the middle of the stack at 5000 K, held it at 3200 K for 4.5 ps, cooled it to 1400 K in 9 ps and then to 100 K, and relaxed it. r²SCAN at 500 eV (PAW, Γ point, dipole correction) then relaxed it for up to 12 steps, towards 0.12 eV/Å. Atoms tagged 0 stayed where the potentials put them, and those tagged 2 moved as one body. The undoped stacks' and crystalline oxides' values were calculated beforehand in the DFT code, with the same PAW files. A threshold shift is the vacuum step of a blank, which is the same stack with a layer of HfO₂, less this stack's.", "check_against_measurements": "This method missed its check: for six elements, differences between mean shifts were 0.32 V off, where 0.25 was allowed and predicting no change gives 0.44. That supports a large change's direction, and not its size. The other quantities are unchecked. Measured with Al alone, in other stacks: +40 mV for each 10¹⁴/cm² (Suarez-Segovia et al., IEEE Electron Device Letters), and +0.12 V for 0.56 nm of its oxide (Zheng et al., IEEE Transactions on Electron Devices, 2022). No measured shift was compared for U.", "limits": "There is no silicon channel, gate metal or fixed charge, and the layer was put at the interface by hand. The potentials have no explicit long-range electrostatics. PET-MAD's energies favour large dipoles more than r²SCAN's do, so it probably exaggerates differences between layers. The slab's free faces can set its gap. The melt's height is fixed by an assumed volume for each oxide, which the added thickness mostly repeats.", "note": "This is one small glass. Its step scatters from glass to glass by 0.6 to 1.2 V, depending on the layer, so only the mean of many is a prediction. A state's shares are as the DFT code divides it among the atoms, and another division would give other shares.", "zero_of_the_shifts": "The blank only adds HfO₂ to HfO₂, which should shift nothing, yet its vacuum step lies 0.26 ± 0.05 V from that of the stack with no layer, for an unknown cause. So the zero of these shifts is unsure by about that much, and those from the blank were mostly more negative than the measured ones. This layer's mean shift is negative from the blank and positive from the stack with no layer, so the calculation doesn't show which way it moves a threshold.", "threshold_shift_of_all_cells_V": {"mean": -0.113, "standard_error": 0.063, "cells": 118, "mean_from_the_stack_with_no_layer": 0.161}, "r2SCAN": {"vacuum_step_hafnia_less_silica_eV": -1.73, "slab_gap_eV": 1.316, "highest_filled_state_shares": {"O": 0.84, "Si": 0.0, "Hf": 0.02, "Al": 0.0, "U": 0.14}, "lowest_empty_state_shares": {"O": 0.09, "Si": 0.0, "Hf": 0.0, "Al": 0.0, "U": 0.91}, "threshold_shift_V": 0.07, "largest_force_left_eV_per_angstrom": 0.024, "dopants": {"Al": {"effective_coordination_number": 3.97, "oxygen_bond_angstrom": 1.751, "share_of_its_oxygens_on_Si": 0.38, "share_of_its_oxygens_on_Hf": 0.5}, "U": {"effective_coordination_number": 4.09, "oxygen_bond_angstrom": 1.979, "share_of_its_oxygens_on_Si": 0.28, "share_of_its_oxygens_on_Hf": 0.48}}, "Si_O_Si_bridges": 41, "oxygens_on_one_Si": 14, "O_O_bonds": 0}, "structure_from_the_learned_potentials": {"cell_angstrom": [10.5, 10.5, 30.0], "elements": "O O O O O O Si O O O O Si O Si O O O O O O Si Si O O O Si O O Si Si O O Si O O O Si Si O O O Si O Si O Si O O O O O Si Si Si O O Si Si O Si O Si O Si O O O Si O O O Si O Hf Hf O O Hf O Hf Hf O O Hf O O Hf O O O O O Hf Hf Hf O O O O O O Hf O Hf O O O Hf O Hf O Hf Hf Hf O O Hf O O O O O O Hf O O O O O O O O Hf O O O Hf Hf O O Hf Hf O O O Al O O O O O O U O U O O U O O O O Al O O U U O O U O O O", "tags": "01110010100100101010101110010100001011001011010001100111001001001101110112221122112222222111111122212222122211122111112121111222112112212122211111111111111111111111111111111", "positions_angstrom": [[5.513, 0.102, 5.489], [9.793, 0.539, 9.758], [6.182, 5.559, 15.3], [5.914, 6.96, 10.41], [1.048, 9.253, 6.252], [4.401, 6.578, 8.377], [4.332, 3.447, 9.602], [0.268, 1.223, 5.448], [6.923, 2.458, 11.259], [9.171, 1.807, 7.434], [7.974, 6.078, 5.32], [7.078, 3.481, 12.54], [6.774, 4.021, 6.298], [9.333, 6.546, 8.061], [3.234, 1.737, 16.431], [2.059, 8.61, 8.566], [9.866, 9.177, 11.722], [5.366, 3.629, 8.38], [9.48, 6.707, 9.65], [2.837, 3.448, 8.939], [4.982, 7.753, 9.346], [8.251, 4.642, 6.098], [5.032, 3.269, 15.944], [4.523, 4.675, 10.635], [3.122, 2.446, 13.332], [6.03, 10.327, 8.503], [4.247, 4.987, 6.335], [6.321, 0.203, 10.031], [10.263, 1.562, 8.586], [2.254, 8.795, 10.137], [8.074, 7.434, 7.507], [4.642, 2.486, 6.08], [9.298, 1.867, 5.814], [9.106, 3.44, 5.376], [0.646, 3.145, 13.929], [2.879, 0.58, 5.988], [5.773, 1.322, 11.097], [3.212, 6.409, 13.526], [4.71, 0.629, 7.962], [7.489, 8.835, 5.393], [10.4, 1.178, 12.255], [4.408, 0.924, 6.372], [1.378, 7.589, 10.797], [1.884, 3.516, 13.036], [7.22, 0.104, 7.449], [8.691, 1.842, 18.168], [5.75, 8.758, 8.266], [9.016, 5.047, 7.487], [2.831, 7.26, 6.432], [1.728, 3.428, 11.423], [1.611, 10.142, 10.764], [1.318, 0.357, 6.368], [1.547, 7.996, 7.159], [1.51, 3.716, 9.856], [2.5, 4.966, 13.471], [1.143, 5.28, 9.737], [7.268, 7.373, 6.073], [4.265, 6.544, 6.755], [5.827, 3.114, 13.52], [5.257, 3.793, 6.767], [1.049, 0.831, 7.905], [5.448, 5.758, 11.414], [5.643, 7.14, 6.113], [7.098, 10.354, 5.837], [4.5, 2.06, 10.4], [3.866, 8.566, 10.258], [0.276, 7.023, 7.441], [0.029, 0.067, 11.149], [9.297, 0.985, 14.896], [0.247, 2.936, 9.256], [8.124, 0.929, 5.176], [0.314, 6.394, 10.519], [5.059, 3.611, 18.559], [0.503, 1.938, 24.394], [0.504, 7.193, 24.392], [5.756, 3.091, 24.815], [0.448, 8.838, 18.738], [5.604, 8.714, 17.999], [9.258, 8.342, 24.816], [9.255, 9.778, 23.288], [0.882, 2.635, 20.756], [2.035, 7.564, 13.408], [2.249, 8.34, 24.818], [7.503, 7.194, 24.397], [7.503, 0.689, 22.807], [4.003, 0.688, 22.805], [2.254, 4.527, 23.295], [5.754, 8.342, 24.824], [9.254, 5.9, 24.765], [5.729, 9.915, 21.239], [1.568, 7.546, 16.498], [9.537, 7.301, 20.947], [7.331, 0.108, 20.136], [9.774, 10.358, 16.348], [6.835, 3.491, 19.733], [9.112, 9.974, 21.107], [7.507, 3.415, 23.0], [4.004, 5.94, 22.81], [0.507, 5.931, 22.812], [5.943, 6.725, 17.555], [0.505, 3.406, 23.003], [4.003, 7.191, 24.396], [5.751, 0.651, 24.762], [2.253, 9.776, 23.287], [8.482, 2.031, 19.821], [0.504, 8.655, 22.994], [2.257, 5.898, 24.766], [5.755, 4.531, 23.291], [3.769, 6.819, 14.989], [3.694, 3.903, 20.114], [7.591, 5.353, 19.715], [5.753, 9.779, 23.293], [9.258, 4.529, 23.294], [7.604, 7.003, 20.701], [10.129, 2.033, 17.436], [3.289, 10.156, 14.378], [1.742, 1.623, 17.802], [2.444, 9.825, 21.218], [2.252, 3.088, 24.823], [4.154, 8.838, 19.442], [4.004, 3.414, 23.006], [7.324, 2.676, 17.773], [5.458, 4.252, 21.109], [4.081, 0.527, 20.628], [1.689, 3.29, 19.037], [9.253, 0.648, 24.76], [4.005, 8.662, 23.007], [0.503, 0.681, 22.809], [2.863, 2.208, 21.082], [7.214, 8.553, 19.445], [7.503, 5.941, 22.812], [9.862, 4.152, 21.007], [5.074, 1.801, 17.46], [9.254, 3.09, 24.82], [5.752, 5.9, 24.765], [1.75, 7.439, 20.758], [7.504, 1.945, 24.39], [0.482, 9.462, 20.492], [7.503, 8.662, 23.006], [2.252, 0.646, 24.759], [4.003, 1.941, 24.391], [0.332, 5.837, 20.48], [5.726, 0.826, 15.612], [6.821, 8.673, 16.142], [3.068, 5.005, 17.111], [9.755, 2.116, 13.602], [8.491, 3.255, 13.198], [2.037, 4.626, 21.198], [1.229, 10.453, 16.697], [8.572, 7.596, 13.955], [6.007, 0.152, 18.372], [9.43, 8.268, 16.673], [3.724, 7.4, 20.876], [3.72, 5.872, 19.589], [4.696, 5.258, 16.426], [5.338, 0.673, 12.505], [5.599, 7.211, 21.192], [2.507, 8.88, 15.5], [0.792, 0.888, 19.725], [0.137, 6.052, 18.576], [3.545, 1.196, 18.793], [4.05, 9.007, 16.762], [0.212, 7.501, 17.668], [5.88, 1.731, 20.366], [8.826, 5.644, 16.012], [10.352, 7.82, 13.227], [4.605, 1.638, 14.313], [6.75, 5.027, 12.037], [10.272, 6.119, 12.028], [7.741, 7.05, 16.013], [4.445, 6.461, 12.492], [0.345, 9.191, 14.573], [8.54, 0.218, 18.011]]}, "structure_after_r2SCAN": {"cell_angstrom": [10.5, 10.5, 30.0], "elements": "O O O O O O Si O O O O Si O Si O O O O O O Si Si O O O Si O O Si Si O O Si O O O Si Si O O O Si O Si O Si O O O O O Si Si Si O O Si Si O Si O Si O Si O O O Si O O O Si O Hf Hf O O Hf O Hf Hf O O Hf O O Hf O O O O O Hf Hf Hf O O O O O O Hf O Hf O O O Hf O Hf O Hf Hf Hf O O Hf O O O O O O Hf O O O O O O O O Hf O O O Hf Hf O O Hf Hf O O O Al O O O O O O U O U O O U O O O O Al O O U U O O U O O O", "tags": "01110010100100101010101110010100001011001011010001100111001001001101110112221122112222222111111122212222122211122111112121111222112112212122211111111111111111111111111111111", "positions_angstrom": [[5.513, 0.102, 5.489], [9.821, 0.529, 9.771], [6.649, 5.755, 15.391], [6.016, 6.961, 10.334], [1.048, 9.253, 6.252], [4.401, 6.578, 8.377], [4.343, 3.455, 9.603], [0.268, 1.223, 5.448], [7.062, 2.445, 11.183], [9.171, 1.807, 7.434], [7.974, 6.078, 5.32], [7.253, 3.499, 12.427], [6.774, 4.021, 6.298], [9.333, 6.546, 8.061], [3.735, 1.796, 16.434], [2.059, 8.61, 8.566], [9.973, 9.224, 11.806], [5.366, 3.629, 8.38], [9.505, 6.701, 9.656], [2.837, 3.448, 8.939], [5.016, 7.738, 9.328], [8.251, 4.642, 6.098], [5.477, 3.423, 15.933], [4.595, 4.69, 10.625], [3.254, 2.485, 13.462], [6.03, 10.327, 8.503], [4.247, 4.987, 6.335], [6.331, 0.192, 10.033], [10.263, 1.562, 8.586], [2.298, 8.799, 10.122], [8.074, 7.434, 7.507], [4.642, 2.486, 6.08], [9.298, 1.867, 5.814], [9.106, 3.44, 5.376], [0.781, 3.235, 13.912], [2.879, 0.58, 5.988], [5.864, 1.356, 11.078], [3.504, 6.36, 13.522], [4.71, 0.629, 7.962], [7.489, 8.835, 5.393], [10.525, 1.229, 12.24], [4.408, 0.924, 6.372], [1.389, 7.615, 10.831], [2.048, 3.534, 13.03], [7.22, 0.104, 7.449], [9.231, 1.939, 18.167], [5.75, 8.758, 8.266], [9.016, 5.047, 7.487], [2.831, 7.26, 6.432], [1.86, 3.372, 11.425], [1.672, 10.149, 10.76], [1.318, 0.357, 6.368], [1.547, 7.996, 7.159], [1.533, 3.693, 9.882], [2.65, 5.014, 13.356], [1.174, 5.265, 9.803], [7.268, 7.373, 6.073], [4.265, 6.544, 6.755], [5.96, 3.237, 13.404], [5.257, 3.793, 6.767], [1.049, 0.831, 7.905], [5.621, 5.733, 11.33], [5.643, 7.14, 6.113], [7.098, 10.354, 5.837], [4.564, 2.088, 10.43], [3.894, 8.523, 10.265], [0.276, 7.023, 7.441], [0.1, 0.108, 11.146], [9.635, 1.012, 14.942], [0.254, 2.923, 9.296], [8.124, 0.929, 5.176], [0.33, 6.394, 10.529], [5.658, 3.771, 18.538], [1.086, 2.065, 24.404], [1.087, 7.32, 24.402], [6.339, 3.218, 24.825], [1.124, 8.917, 18.776], [6.107, 8.845, 17.988], [9.84, 8.47, 24.827], [9.838, 9.905, 23.298], [1.432, 2.715, 20.803], [2.417, 7.61, 13.418], [2.832, 8.468, 24.828], [8.086, 7.322, 24.407], [8.086, 0.816, 22.817], [4.586, 0.816, 22.815], [2.837, 4.654, 23.305], [6.337, 8.469, 24.834], [9.837, 6.028, 24.775], [6.284, 10.014, 21.237], [2.042, 7.564, 16.492], [10.14, 7.448, 20.927], [7.915, 0.2, 20.126], [10.246, 10.412, 16.365], [7.399, 3.621, 19.75], [9.68, 10.088, 21.106], [8.09, 3.542, 23.01], [4.587, 6.067, 22.82], [1.09, 6.059, 22.822], [6.464, 6.813, 17.681], [1.088, 3.533, 23.013], [4.586, 7.318, 24.406], [6.334, 0.778, 24.772], [2.836, 9.903, 23.297], [9.072, 2.182, 19.807], [1.087, 8.783, 23.004], [2.84, 6.026, 24.776], [6.338, 4.658, 23.301], [4.075, 6.676, 14.999], [4.222, 4.016, 20.052], [8.159, 5.495, 19.778], [6.336, 9.906, 23.303], [9.84, 4.656, 23.304], [8.193, 7.147, 20.737], [10.668, 2.072, 17.413], [3.681, 10.167, 14.378], [2.246, 1.676, 17.848], [3.043, 9.924, 21.224], [2.835, 3.215, 24.833], [4.673, 8.951, 19.422], [4.587, 3.541, 23.016], [7.85, 2.741, 17.761], [5.981, 4.326, 21.086], [4.662, 0.68, 20.642], [2.179, 3.354, 19.057], [9.836, 0.775, 24.771], [4.588, 8.79, 23.018], [1.086, 0.809, 22.819], [3.425, 2.331, 21.11], [7.763, 8.668, 19.439], [8.086, 6.068, 22.823], [10.404, 4.28, 21.064], [5.642, 1.941, 17.45], [9.837, 3.217, 24.83], [6.335, 6.027, 24.775], [2.33, 7.545, 20.838], [8.087, 2.072, 24.4], [1.066, 9.511, 20.534], [8.086, 8.79, 23.016], [2.835, 0.773, 24.769], [4.586, 2.068, 24.401], [0.923, 5.928, 20.528], [6.134, 0.98, 15.562], [7.381, 8.736, 16.199], [3.562, 4.986, 17.21], [9.93, 2.154, 13.61], [8.619, 3.224, 13.164], [2.596, 4.716, 21.197], [1.727, 10.499, 16.655], [9.155, 7.432, 14.197], [6.5, 0.262, 18.335], [9.957, 8.322, 16.829], [4.305, 7.557, 20.908], [4.27, 6.016, 19.629], [5.168, 5.382, 16.523], [5.51, 0.774, 12.549], [6.167, 7.321, 21.182], [2.945, 8.889, 15.486], [1.37, 0.96, 19.747], [0.762, 6.12, 18.628], [4.126, 1.436, 18.824], [4.549, 8.94, 16.703], [0.781, 7.576, 17.753], [6.478, 1.831, 20.344], [9.237, 5.611, 16.5], [10.73, 7.878, 13.178], [4.871, 1.755, 14.354], [6.978, 5.014, 11.84], [10.346, 6.173, 12.069], [8.256, 7.07, 16.235], [4.742, 6.417, 12.511], [0.71, 9.206, 14.561], [9.061, 0.307, 18.068]]}, "run_times": ["melt and quench of 2 cells with the learned potential PET-MAD, 64 runs (173 atoms): 2,999 to 6,741 s each on 4 vCPUs (AMD EPYC, Intel Xeon).", "r²SCAN relaxation, 126 runs (173 atoms): 633 to 6,068 s each on 16 vCPUs (AMD EPYC, Intel Xeon).", "HSE06 single point, 4 runs (173 atoms): 687 to 966 s each on 16 vCPUs (AMD EPYC, Intel Xeon)."]}